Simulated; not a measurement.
{"formula": "C17H12N2O4", "space_group": "P-1", "property": "effective masses", "method": {"name": "r²SCAN+rVV10 without spin–orbit coupling or phonons, as the bare bands' conductivity masses, averaged over each edge's carriers at 300 K", "program": "The DFT code and BoltzTraP2 26.3.1"}, "notes": ["A carrier's mass is the harmonic mean over directions.", "The distance to the next band is the least at one k-point, among the states within 0.1 eV of the edge.", "A density-of-states mass gives the effective density of states at 300 K, and can lie under the conductivity mass where a band isn't parabolic.", "Values are capped at 50 mₑ. A heavier mass is only rough, and the interpolation's noise can make it far too light.", "Coordinates of k are in the reciprocal axes of the conventional cell.", "The remaining notes are on the crystal's structure and ground state.", "In a crystal of molecules, the gap in r²SCAN+rVV10 was typically 35 to 45% narrower than by G₀W₀ in our tests."], "structure": {"cell": {"a": 7.549, "b": 8.032, "c": 12.155, "alpha": 95.17, "beta": 104.26, "gamma": 103.63}, "sites": [["C", "2i", 0.0148, 0.236, 0.0149], ["C", "2i", 0.0292, 0.1718, 0.8218], ["C", "2i", 0.0676, 0.7789, 0.1028], ["C", "2i", 0.1889, 0.2029, 0.0582], ["C", "2i", 0.2043, 0.139, 0.8641], ["C", "2i", 0.2357, 0.884, 0.5627], ["C", "2i", 0.2326, 0.4112, 0.5825], ["C", "2i", 0.2636, 0.7663, 0.1549], ["C", "2i", 0.2726, 0.4758, 0.6969], ["C", "2i", 0.2844, 0.155, 0.9819], ["C", "2i", 0.3227, 0.2625, 0.4251], ["C", "2i", 0.3591, 0.3357, 0.5412], ["C", "2i", 0.3781, 0.8093, 0.5242], ["C", "2i", 0.4344, 0.6049, 0.2647], ["C", "2i", 0.4412, 0.467, 0.7747], ["C", "2i", 0.4521, 0.1898, 0.393], ["C", "2i", 0.4686, 0.6727, 0.3817], ["H", "2i", 0.0348, 0.8406, 0.2698], ["H", "2i", 0.1025, 0.4163, 0.522], ["H", "2i", 0.1205, 0.8884, 0.4897], ["H", "2i", 0.1774, 0.8058, 0.6213], ["H", "2i", 0.1749, 0.5328, 0.7288], ["H", "2i", 0.1929, 0.2651, 0.3633], ["H", "2i", 0.2472, 0.2164, 0.1501], ["H", "2i", 0.2802, 0.1016, 0.8055], ["H", "2i", 0.3035, 0.0143, 0.6111], ["H", "2i", 0.4213, 0.1304, 0.0146], ["H", "2i", 0.429, 0.1302, 0.3052], ["H", "2i", 0.4715, 0.5142, 0.8655], ["O", "2i", 0.028, 0.7289, 0.804], ["O", "2i", 0.2236, 0.6593, 0.9434], ["O", "2i", 0.2646, 0.6115, 0.1887], ["O", "2i", 0.402, 0.8874, 0.1731], ["N", "2i", 0.085, 0.7137, 0.9051], ["N", "2i", 0.3397, 0.7438, 0.4148]], "relaxed_in": "r²SCAN+rVV10", "starting_structure": "a measured one from the Crystallography Open Database"}, "values": {"electron_mass_mₑ": 23, "electron_masses_by_direction_mₑ": {"along b": 8.8, "at 14° from a": "over 50", "normal to the ab plane": "over 50"}, "electron_density_of_states_mass_mₑ": 11, "effective_density_of_conduction_states_at_300_K_per_cm3": 9e+20, "conduction_bottom_at": "zone-boundary point k = (−0.5, 0.5, 0.5)", "distance_to_the_next_conduction_band_eV": 0.02, "hole_mass_mₑ": 16, "hole_masses_by_direction_mₑ": {"at 8° from b": 7.4, "at 20° from the normal to the bc plane": 20, "at 2° from the normal to the ab plane": "over 50"}, "hole_density_of_states_mass_mₑ": 8.4, "effective_density_of_valence_states_at_300_K_per_cm3": 6.1e+20, "valence_top_at": "zone-boundary point k = (0, 0, 0.5)", "distance_to_the_next_valence_band_eV": 0.2}, "ground_state": {"method": "r²SCAN+rVV10", "program": "dft", "energy_above_hull_meV_per_atom": 322, "magnetic_order": "none"}, "notes_on_the_results": {"notes": ["Electrons, whose edge lies at the zone-boundary point k = (−0.5, 0.5, 0.5): 8.77 mₑ along b, 79 at 14° from a and 660 normal to the ab plane, with a harmonic mean of 23.4. Their density-of-states mass, with all bands and valleys, is 10.9 mₑ. At the edge's own wavevector, the next band lies 0.14 eV higher. Among the states within 0.1 eV of the edge, that vertical distance falls to about 0.02 eV.", "Holes, whose edge lies at the zone-boundary point k = (0, 0, 0.5): 7.36 mₑ at 8° from b, 19.5 at 20° from the normal to the bc plane and 250 at 2° from the normal to the ab plane, with a harmonic mean of 15.7. Their density-of-states mass, with all bands and valleys, is 8.37 mₑ. At the edge's own wavevector, the next band lies 0.23 eV lower. Among the states within 0.1 eV of the edge, that vertical distance falls to about 0.20 eV.", "The remaining notes are on the crystal's structure and ground state.", "Its volume ends 5% smaller than in the measured structure from which it began. The calculation leaves out thermal and zero-point expansion."], "on_the_method": {"known_error": "We have no test on crystals of molecules or on bands as narrow as its electrons' and holes', whose masses depend strongly on the functional, and whose real carriers often hop as small polarons."}}, "run_times": {"this_property": ["r²SCAN+rVV10 single point with band energies, 4 runs (70 atoms, 18 k-points): from 38 s (bands at 75 k-points) to 2.2 min (bands at 320 k-points) on 16 vCPUs (Intel Xeon), summing to 5.2 min.", "BoltzTraP2, band interpolation and Boltzmann transport (70 atoms, 5 bands, 81 irreducible k-points): 2 s on 4 vCPUs (AMD EPYC).", "Together these used 83 vCPU-minutes."]}}